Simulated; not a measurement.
{"film": "amorphous In–Sn–Zn oxide (In:Sn:Zn = 3:1:2)", "defect": "one added H", "series": "Added H atoms in amorphous In–Sn–Zn oxide (In:Sn:Zn = 3:1:2), from site to site", "method": "Plane-wave PAW DFT in our DFT code, at the one k-point (¼, ¼, ¼) and at the film's own fixed lattice. r²SCAN found the structures, with the middle of a smooth cutoff at 330 eV in the searches and then at 540 eV. HSE06, DD-PBE0 and HISS are single points at those structures, at 510 eV. DD-PBE0 has 1/ε∞ = 0.251 of exact exchange, by the film's calculated ε∞, and HISS is a double range-separated hybrid. An even number of electrons was relaxed without spin, and then tested for a lower magnetic state in r²SCAN, but in the hybrids only at saddles with a narrow gap. \"HSE06, relaxed\" is no single point, but has each structure converged again in HSE06. At each charge DFT relaxed starting structures about the site, and for a full shell that stayed there a learned potential proposed more. The lowest form at the site was taken, which needn't be the lowest in the cell. Where hops were searched, it then settled, step by step, into any lower minimum that it reaches with its electrons kept, either over less than 0.2 eV or, if that minimum is no hop away, by a way no higher than its lowest hop. Values are for the settled form unless they say otherwise. H was searched throughout one sphere, of radius 3.5 Å about an O, so its forms lie at different places. At +1 it's a hydroxyl. At −1 it was searched as H⁻ on metal, and separately as a hydroxyl beside two electrons that metals trap within 4.2 Å of the H, and a level takes the lower of those in each method unless it says otherwise. That second search mostly began by drawing two metals together as the O between them made way, or by making room for a lone pair on any Sn, Sb or Ge. It had no learned potential, hops or settling, so how fast its form arises is unknown, and charge 0 wasn't started from it. A hop moves an O or H by over 1.5 Å to another site, or changes what an H is bonded to. It keeps any trapped electrons at every minimum and saddle on its way, and in r²SCAN has a barrier back of at least 0.15 eV. Its barrier is r²SCAN's highest saddle over the start, with no zero-point energy or correction for images. Where it has several, those within 0.1 eV of that one were tested too, and some lower ones, as where its prefactor is large. Its rate adds the waiting time over any of them that lengthens the wait by a quarter or more in some method. An untested one may still be the slowest. A rate is along that one way, and counts no time in any minimum but the start. A hop's end may fall further. A single hop may be undone, so these aren't the activation energies of diffusion. Climbing-image nudged elastic bands (NEBs) ran towards the likeliest neighbouring minima. A saddle was sought at each hump, and any that converged was relaxed down both sides, until saddles, or NEBs with no hump, joined the two ends, or a few rounds had run. The lowest hops found are given, with each sort of end in turn. Rates are from harmonic transition-state theory with quantum modes and no thermal expansion, times Skodje and Truhlar's tunnelling factor for a parabolic barrier. A prefactor is one saddle's rate divided by exp(−barrier/kT), so it includes the zero-point energy, which the barrier leaves out. Every method's rate has r²SCAN's prefactor, in which any other mode within 15 cm⁻¹ of zero counts as 15. The modes are the whole cell's, at the lower cutoff. Structures and charges are r²SCAN's. A metal counts as bonded to O and to H within 2.65 and 2.45 Å for In, 2.6 and 2.35 Å for Sn and 2.5 and 2.25 Å for Zn. A bond to O is broken or made if it passes that by 0.15 Å on both sides. Coordinates are in Å from the O, the vacant site, the H or the middle of two H.", "film's_making": "The film is modelled by 6 cubic and periodic cells of 145 atoms, with no surface and no hydrogen of their own. They're fully oxidised (In at +3, Sn at +4, Zn at +2), so no cation dopes them, and they have no carriers. A learned potential cooled each from a melt, at 30 K/ps from 1,900 to 700 K, at no pressure. Its cations began mixed at random, and cells so small can't show whether they would separate. r²SCAN relaxed the cells to zero pressure, though a cube keeps a shear stress, mostly of 1 to 2 GPa, and aged them: it put a vacancy (neutral, and +2) or a proton at each O, or a hydride beside each metal atom, relaxed, undid that and relaxed again, and kept forms that were over 0.04 eV lower with no O–O or metal–metal bond. A wider search can still find lower ones. A sputtered or ALD film isn't made so, and its structure may differ.", "known_errors": "A random sample of defects was repeated, across some tens of amorphous oxides of In or Sn with various other cations. At the same structures, 55 r²SCAN barriers differed in VASP by 0.04 eV (root mean square; 5% of their mean). Against the RPA at the same structures, 227 barriers differed by 14% of their mean in r²SCAN, 8% in HSE06, 7% in DD-PBE0 and 18% in HISS (root mean squares). On average r²SCAN's were 7% lower, and HISS's 7% higher. The following tests are of the same methods in amorphous In–Ga–Zn oxides, and not in this film. At 34 sites r²SCAN's search was repeated with twice the effort and another seed. Of their 50 lowest barriers, 37 stayed within 0.05 eV. The rest moved by a median of 24%, and three several-fold, mostly as the defect began in another form. At the full cutoff and with opposite finite differences, 12 hops' r²SCAN prefactors moved by 0.08 of a decade (root mean square; 20%), but the harmonic approximation itself wasn't tested. Converged again in cells eight times as large, in r²SCAN at the lower cutoff, 61 barriers moved by 0.10 eV (root mean square; 12% of their mean), and most where the defect rearranges the film widely. Nine more had saddles whose filled level lay over r²SCAN's conduction edge or within 0.3 eV of it, and at least four of those ionised. Even with their electrons kept at the defect, the nine fell by 25% on average (17% in HSE06 at those structures), and two by over 75%. ", "lab_check": "Nothing that this method gives for defects in this film has been checked against measurements. Against six measured amorphous oxides with Sn or Mg, HSE06's gaps were on average 31% too narrow, and HISS's and DD-PBE0's 12 and 15% off (root mean squares). What follows is of the same method in oxides of In, Ga and Zn alone. We found no measurement of single hops in a film, or of H⁻'s, so only H⁺'s long-range diffusion was tested. For H⁺ in crystalline In₂O₃, HSE06's diffusivity at 450 °C was 6 times the measured one, within our bar of 30 times, but its activation energy was 44% (0.21 eV) too high, which misses our bar of 25%. In amorphous InGaZnO₄, HSE06's diffusivity (a geometric mean of eight cells) was off from four measured ones by a factor of 12 (from the logarithms' root mean square), within the bar of 30, being about 12 times too low at 100 °C and 19 times too high at 400. Its activation energy was 54% (0.44 eV) over the slope through those four, which misses the bar of 25%, and the other methods' were 46 to 68% over. The search was widened after the first comparison, in which HSE06 had a factor of 14 and 61%. The four are from one study, by way of a later paper's figure, of films rich in H whose ratio we took to be 1:1:1, and don't lie on one line: deuterium's slope up to 200 °C is 0.89 eV, and H's from 300 °C is 1.29. In crystalline ZnO, where we set no bar as measured slopes disagree, HSE06's diffusivity at 300 °C was about 85 times two measured ones, which traps may lower. Models of films' anneals and transistors' drift that were built on like calculations have missed their tests against measurements.", "cell": {"atoms": "In30 Sn10 Zn20 O85", "side_Å": 12.29, "film's_density_g/cm³": 6.55}, "site": "cell 5, site 127, an O that was chosen at random, apart from its cell's others", "charges": [{"charge": "+1", "start": {"hydrogen_is": "a hydroxyl", "hydrogen": [{"nearest_O_Å": 1.006, "next_O_Å": 1.65, "between_those_O_Å": 2.66, "nearest_O's_metals": "Zn at 2.03 Å (5 O), In at 2.21 Å (6 O), In at 2.21 Å (6 O)", "Bader_charge_e": 0.61}]}, "search": "34 relaxations at neighbouring places, 77 NEBs and 88 saddles", "hops": [{"hop": "the proton moves to another O", "saddles_on_the_way": 2, "H_moves_Å": [2.45], "film's_change": {"furthest_move": "O by 0.51 Å", "move_over_0.5_Å": "1 O", "bonds_broken": "1 In–O"}, "saddle": {"its_unstable_mode_moves_most": "H", "hydrogen": [{"nearest_O_Å": 1.138, "next_O_Å": 1.38, "between_those_O_Å": 2.51, "nearest_O's_metals": "Zn at 2.03 Å (4 O), Sn at 2.17 Å (6 O), In at 2.30 Å (6 O)", "Bader_charge_e": 0.62}], "atoms_within_3.5_Å_of_the_moving_H_xyz": "H 0.00 0.00 0.00; O -0.22 0.38 1.05; O 0.27 -0.60 -1.21; Zn 1.75 0.55 1.47; Zn -1.56 -0.25 -1.75; O 2.69 -0.40 0.11; Sn 2.09 -0.08 -1.90; O -1.74 1.66 -1.51; In -2.14 -0.70 1.73; O -2.87 -0.81 -0.32; O 1.71 1.93 -1.65; Sn -0.72 2.32 1.88; In -0.14 2.97 -1.71", "imaginary_wavenumber_cm⁻¹": 569}, "end": {"hydrogen_is": "a hydroxyl", "hydrogen": [{"nearest_O_Å": 0.972, "next_O_Å": 2.26, "between_those_O_Å": 3.06, "nearest_O's_metals": "Zn at 2.04 Å (5 O), Sn at 2.09 Å (6 O), Zn at 2.47 Å (5 O)", "Bader_charge_e": 0.59}]}, "end_over_the_start_eV": {"r²SCAN": 0.16, "HSE06": 0.09, "DD-PBE0": 0.09, "HISS": 0.0, "HSE06, relaxed": 0.12}, "barrier_eV": {"r²SCAN": 0.63, "HSE06": 0.65, "DD-PBE0": 0.66, "HISS": 0.68, "HSE06, relaxed": 0.67}, "barrier's_range_across_methods": {"eV": 0.05, "percent_of_their_mean": 8}, "zero-point_change_eV": -0.12, "rates": {"100 °C": {"prefactor_THz": 200.0, "log10_of_the_rate_per_second": {"r²SCAN": 5.8, "HSE06": 5.5, "DD-PBE0": 5.4, "HISS": 5.0, "HSE06, relaxed": 5.3}, "range_in_decades": 0.7, "H's_rate_over_D's": 3.2}, "250 °C": {"prefactor_THz": 73.0, "log10_of_the_rate_per_second": {"r²SCAN": 7.8, "HSE06": 7.6, "DD-PBE0": 7.5, "HISS": 7.3, "HSE06, relaxed": 7.4}, "range_in_decades": 0.5, "H's_rate_over_D's": 2.3}, "400 °C": {"prefactor_THz": 44.0, "log10_of_the_rate_per_second": {"r²SCAN": 8.9, "HSE06": 8.8, "DD-PBE0": 8.7, "HISS": 8.5, "HSE06, relaxed": 8.6}, "range_in_decades": 0.4, "H's_rate_over_D's": 1.9}}}, {"hop": "the proton moves to another O", "saddles_on_the_way": 2, "at_the_highest": "H turns on its O", "H_moves_Å": [3.07], "film's_change": {"furthest_move": "O by 0.47 Å", "bonds_made": "1 Sn–O"}, "saddle": {"its_unstable_mode_moves_most": "H", "hydrogen": [{"nearest_O_Å": 0.967, "next_O_Å": 2.56, "between_those_O_Å": 3.34, "nearest_O's_metals": "Sn at 2.18 Å (6 O), In at 2.19 Å (6 O)", "Bader_charge_e": 0.56}], "atoms_within_3.5_Å_of_the_moving_H_xyz": "H 0.00 0.00 0.00; O -0.77 0.58 -0.07; Zn 1.92 1.13 0.20; O 2.32 -0.22 -1.06; In -2.50 -0.59 0.60; Sn -1.04 2.56 0.81; O 2.23 0.32 2.02; O 0.02 -0.86 -2.95; O 1.10 2.73 0.88; O -1.70 -0.82 2.50; Zn -1.67 0.02 -2.72; O -0.79 1.87 2.66", "imaginary_wavenumber_cm⁻¹": 303}, "end": {"hydrogen_is": "a hydroxyl", "hydrogen": [{"nearest_O_Å": 0.986, "next_O_Å": 1.93, "between_those_O_Å": 2.71, "nearest_O's_metals": "Zn at 2.08 Å (4 O), Sn at 2.24 Å (6 O), In at 2.29 Å (6 O)", "Bader_charge_e": 0.59}]}, "end_over_the_start_eV": {"r²SCAN": 0.41, "HSE06": 0.5, "DD-PBE0": 0.5, "HISS": 0.58, "HSE06, relaxed": 0.49}, "barrier_eV": {"r²SCAN": 0.84, "HSE06": 0.97, "DD-PBE0": 0.96, "HISS": 1.03, "HSE06, relaxed": 0.97}, "barrier's_range_across_methods": {"eV": 0.19, "percent_of_their_mean": 20}, "zero-point_change_eV": -0.07, "rates": {"100 °C": {"prefactor_THz": 550.0, "log10_of_the_rate_per_second": {"r²SCAN": 3.4, "HSE06": 1.7, "DD-PBE0": 1.7, "HISS": 0.8, "HSE06, relaxed": 1.6}, "range_in_decades": 2.6, "H's_rate_over_D's": 1.4}, "250 °C": {"prefactor_THz": 490.0, "log10_of_the_rate_per_second": {"r²SCAN": 6.6, "HSE06": 5.4, "DD-PBE0": 5.4, "HISS": 4.7, "HSE06, relaxed": 5.3}, "range_in_decades": 1.8, "H's_rate_over_D's": 1.3}, "400 °C": {"prefactor_THz": 480.0, "log10_of_the_rate_per_second": {"r²SCAN": 8.4, "HSE06": 7.4, "DD-PBE0": 7.5, "HISS": 7.0, "HSE06, relaxed": 7.4}, "range_in_decades": 1.4, "H's_rate_over_D's": 1.3}}}, {"hop": "the proton moves to another O", "saddles_on_the_way": 2, "H_moves_Å": [4.29], "film's_change": {"furthest_move": "Zn by 1.08 Å", "move_over_0.5_Å": "3 Zn, 6 O and 1 In", "bonds_broken": "1 In–O and 4 Zn–O", "bonds_made": "2 In–O and 3 Zn–O"}, "saddle": {"its_unstable_mode_moves_most": "H", "hydrogen": [{"nearest_O_Å": 1.217, "next_O_Å": 1.26, "between_those_O_Å": 2.4, "nearest_O's_metals": "Zn at 2.09 Å (4 O), Sn at 2.09 Å (6 O), In at 2.29 Å (5 O)", "Bader_charge_e": 0.6}], "atoms_within_3.5_Å_of_the_moving_H_xyz": "H 0.00 0.00 0.00; O 0.14 0.45 -1.12; O -0.70 -0.59 0.87; In -1.77 -0.79 -0.98; O 0.04 2.13 1.16; Sn -0.28 2.48 -0.82; Zn -0.59 0.71 2.50; Zn 2.20 0.76 -1.34; O 3.00 0.36 0.44; In -0.66 -2.51 1.80; O -2.25 2.24 -0.15; O 1.26 -1.95 2.45; O 1.81 2.74 -0.82; In 2.21 2.14 1.45; O 1.36 0.91 3.04", "imaginary_wavenumber_cm⁻¹": 1097}, "end": {"hydrogen_is": "a hydroxyl", "hydrogen": [{"nearest_O_Å": 0.97, "next_O_Å": 2.31, "between_those_O_Å": 2.75, "nearest_O's_metals": "In at 2.16 Å (5 O), In at 2.18 Å (5 O), Zn at 2.33 Å (5 O)", "Bader_charge_e": 0.58}]}, "end_over_the_start_eV": {"r²SCAN": 0.2, "HSE06": 0.09, "DD-PBE0": 0.08, "HISS": -0.1, "HSE06, relaxed": 0.12}, "barrier_eV": {"r²SCAN": 1.0, "HSE06": 0.93, "DD-PBE0": 0.94, "HISS": 0.9, "HSE06, relaxed": 0.96}, "barrier's_range_across_methods": {"eV": 0.1, "percent_of_their_mean": 10}, "zero-point_change_eV": -0.12, "rates": {"100 °C": {"prefactor_THz": 310.0, "log10_of_the_rate_per_second": {"r²SCAN": 1.0, "HSE06": 1.9, "DD-PBE0": 1.8, "HISS": 2.3, "HSE06, relaxed": 1.6}, "range_in_decades": 1.3, "H's_rate_over_D's": 3.5}, "250 °C": {"prefactor_THz": 110.0, "log10_of_the_rate_per_second": {"r²SCAN": 4.4, "HSE06": 5.1, "DD-PBE0": 5.0, "HISS": 5.4, "HSE06, relaxed": 4.8}, "range_in_decades": 1.0, "H's_rate_over_D's": 2.5}, "400 °C": {"prefactor_THz": 63.0, "log10_of_the_rate_per_second": {"r²SCAN": 6.3, "HSE06": 6.8, "DD-PBE0": 6.8, "HISS": 7.1, "HSE06, relaxed": 6.6}, "range_in_decades": 0.7, "H's_rate_over_D's": 2.1}}}], "notes": ["It also shifts to and from a neighbouring place, over less than 0.2 eV and with too low a barrier back to count as a hop."]}, {"charge": "−1", "start": {"hydrogen_is": "H on metal", "hydrogen": [{"nearest_O_Å": 2.47, "its_metals": "Zn at 1.67 Å (3 O), Zn at 1.72 Å (3 O)", "Bader_charge_e": -0.46}]}, "search": "22 relaxations at neighbouring places, 15 NEBs and 22 saddles", "ionising": "It can give electrons to the conduction band, as it becomes a hydroxyl. In r²SCAN the lowest such way found has its top 1.08 eV over the start. That is only an upper bound, and has no rate, since the band lies well over its true edge at this k-point.", "hops": [{"hop": "H moves among the metals", "saddles_on_the_way": 3, "H_moves_Å": [3.4], "film's_change": {"furthest_move": "O by 1.06 Å", "move_over_0.5_Å": "1 O and 1 Zn", "bonds_broken": "1 In–O", "bonds_made": "1 In–O and 1 Zn–O"}, "saddle": {"its_unstable_mode_moves_most": "H", "hydrogen": [{"nearest_O_Å": 2.199, "its_metals": "Zn at 1.56 Å (4 O)", "Bader_charge_e": -0.41}], "atoms_within_3.5_Å_of_the_moving_H_xyz": "H 0.00 0.00 0.00; Zn 0.01 -1.52 0.34; O -0.68 2.05 0.42; Zn -1.10 1.36 -1.52; Zn 1.33 1.80 0.64; O -1.80 -1.31 1.50; In -2.21 0.77 1.33; O 1.07 -2.07 -1.42; O 0.29 0.69 -2.65; O 2.51 1.12 -0.71; O 2.26 -1.36 1.14; O -2.77 0.44 -0.85; In 2.98 -1.17 -0.85; Zn 0.25 -1.27 -3.06; O 0.18 -3.24 1.13", "imaginary_wavenumber_cm⁻¹": 129}, "end": {"hydrogen_is": "H on metal", "hydrogen": [{"nearest_O_Å": 2.509, "its_metals": "Zn at 1.61 Å (3 O), In at 1.84 Å (5 O)", "Bader_charge_e": -0.44}]}, "end_over_the_start_eV": {"r²SCAN": -0.03, "HSE06": -0.01, "DD-PBE0": -0.01, "HISS": 0.04, "HSE06, relaxed": -0.01}, "barrier_eV": {"r²SCAN": 0.28, "HSE06": 0.29, "DD-PBE0": 0.3, "HISS": 0.37, "HSE06, relaxed": 0.29}, "barrier's_range_across_methods": {"eV": 0.09, "percent_of_their_mean": 30}, "zero-point_change_eV": -0.03, "other_saddles_that_slow_it": [{"over_r²SCAN's_highest_eV": {"r²SCAN": -0.02, "HSE06": 0.01, "DD-PBE0": 0.01, "HISS": 0.06}, "imaginary_wavenumber_cm⁻¹": 126, "zero-point_change_eV": -0.04, "prefactor_THz": {"100 °C": 30.0, "250 °C": 27.0, "400 °C": 26.0}}], "rates": {"100 °C": {"prefactor_THz": 17.0, "log10_of_the_rate_per_second": {"HSE06": 9.0, "DD-PBE0": 9.0, "HISS": 7.5, "HSE06, relaxed": 9.0}, "range_in_decades": 1.5, "H's_rate_over_D's": 1.1}, "250 °C": {"prefactor_THz": 16.0, "log10_of_the_rate_per_second": {"HSE06": 10.1, "DD-PBE0": 10.1, "HISS": 9.1, "HSE06, relaxed": 10.1}, "range_in_decades": 1.1, "H's_rate_over_D's": 1.1}, "400 °C": {"prefactor_THz": 16.0, "log10_of_the_rate_per_second": {"HSE06": 10.8, "DD-PBE0": 10.7, "HISS": 10.0, "HSE06, relaxed": 10.8}, "range_in_decades": 0.8, "H's_rate_over_D's": 1.1}}, "notes": ["Its rates, and H's over D's (in r²SCAN), count the other saddle given too, while the barrier and the prefactor beside them are those of r²SCAN's highest alone. A height over it is from single points at both saddles, as the search left them, with spin tested only at a narrow gap. Relaxed HSE06 takes HSE06's.", "It has no rate in r²SCAN, where at another of its saddles the highest filled level lies over the conduction edge or within 0.3 eV of it."]}, {"hop": "H moves among the metals", "saddles_on_the_way": 1, "H_moves_Å": [3.35], "film's_change": {"furthest_move": "Zn by 0.83 Å", "move_over_0.5_Å": "2 Zn and 1 O", "bonds_broken": "3 In–O", "bonds_made": "2 In–O and 2 Zn–O"}, "saddle": {"its_unstable_mode_moves_most": "H", "hydrogen": [{"nearest_O_Å": 2.194, "its_metals": "In at 1.73 Å (5 O)", "Bader_charge_e": -0.39}], "atoms_within_3.5_Å_of_the_moving_H_xyz": "H 0.00 0.00 0.00; In -0.23 0.58 1.62; O -1.09 0.43 -1.86; O 1.29 -1.62 -0.85; Zn 0.56 -0.47 -2.17; O 0.71 -1.53 2.02; In -2.52 -0.68 -0.61; O -2.50 0.46 1.08; O -0.63 2.54 1.01; In 0.30 -2.82 0.48; In -1.22 2.62 -0.98; O 1.74 1.10 2.35; O -1.80 -2.64 -0.46", "imaginary_wavenumber_cm⁻¹": 262}, "end": {"hydrogen_is": "H on metal", "hydrogen": [{"nearest_O_Å": 2.292, "its_metals": "In at 1.81 Å (5 O), In at 2.02 Å (5 O), In at 2.23 Å (5 O)", "Bader_charge_e": -0.44}]}, "end_over_the_start_eV": {"r²SCAN": 0.65, "HSE06": 0.64, "DD-PBE0": 0.64, "HISS": 0.71, "HSE06, relaxed": 0.62}, "barrier_eV": {"r²SCAN": 0.84, "HSE06": 0.82, "DD-PBE0": 0.82, "HISS": 0.89, "HSE06, relaxed": 0.81}, "barrier's_range_across_methods": {"eV": 0.07, "percent_of_their_mean": 9}, "zero-point_change_eV": -0.04, "rates": {"100 °C": {"prefactor_THz": 32.0, "log10_of_the_rate_per_second": {"r²SCAN": 2.2, "HSE06": 2.4, "DD-PBE0": 2.4, "HISS": 1.5, "HSE06, relaxed": 2.5}, "range_in_decades": 1.0, "H's_rate_over_D's": 1.3}, "250 °C": {"prefactor_THz": 30.0, "log10_of_the_rate_per_second": {"r²SCAN": 5.4, "HSE06": 5.6, "DD-PBE0": 5.5, "HISS": 4.9, "HSE06, relaxed": 5.6}, "range_in_decades": 0.7, "H's_rate_over_D's": 1.3}, "400 °C": {"prefactor_THz": 29.0, "log10_of_the_rate_per_second": {"r²SCAN": 7.2, "HSE06": 7.3, "DD-PBE0": 7.3, "HISS": 6.8, "HSE06, relaxed": 7.4}, "range_in_decades": 0.5, "H's_rate_over_D's": 1.3}}}]}], "note_on_the_runs": "A run of rough relaxations has up to four, with the time of all and the steps of the longest.", "run_times": ["rough r²SCAN relaxations of a search, in our DFT code, 16 runs (146 atoms): 174 to 1,446 s each on 4 vCPUs (AMD EPYC, Intel Xeon).", "rough r²SCAN bands, with their saddles and descents, in our DFT code, 92 runs (146 atoms): 127 to 10,036 s each on 4 vCPUs (AMD EPYC, Intel Xeon).", "r²SCAN saddle search and single point, in our DFT code, 6 runs (146 atoms): 217 to 603 s each on 8 vCPUs (AMD EPYC, Intel Xeon).", "single points in HSE06, DD-PBE0, HISS, with the search for lower states, in our DFT code, 10 runs (146 atoms): 37 to 68 s each on one H100.", "HSE06 saddle search and single point, in our DFT code, 5 runs (146 atoms): 24 to 32 s each on one H100.", "r²SCAN relaxation and single point, in our DFT code, 5 runs (146 atoms): 282 to 576 s each on 8 vCPUs (Intel Xeon).", "HSE06 relaxation and single point, in our DFT code, 5 runs (146 atoms): 24 to 25 s each on one H100.", "the whole cell's rough r²SCAN force constants, by finite differences, in our DFT code, 8 runs (146 atoms): 135 to 178 s each on one H100.", "single points in r²SCAN, HSE06, DD-PBE0, HISS, with the search for lower states, in our DFT code, 2 runs (146 atoms): 38 to 44 s each on one H100."]}